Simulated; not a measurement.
{"reaction": "MoO2(OH)2 → MoO2(OH) + OH", "what": "Loss of OH from dihydroxodioxomolybdenum as a radical, in the gas", "ligands": {"OH": "hydroxo"}, "about": "Each species is calculated as one uncharged molecule in vacuum, in its lowest form found, whatever its form in a real solid, liquid or vapour. Molecules are chosen to fill series, and some have never been made.", "series": ["Loss of OH from MO2(OH)2 as a radical, in the gas", "Loss of X from MoO2X2 as a radical, in the gas"], "method": {"program": "The DFT code, in Gaussian basis sets, with all electrons and scalar relativity (X2C).", "structures": "Shapes, conformers and spins were searched with the learned potential OrbMol-v2. The lowest few of each spin were then relaxed in PBE0-D3(BJ), which also gave the harmonic vibrations. That used x2c-TZVPPall on C and H, and the energies' basis on other atoms.", "energies": "Single points on those structures, each with a search for lower electronic states, in x2c-TZVPPall (quadruple zeta from K on) with added diffuse functions, and with no counterpoise correction. Open shells are unrestricted, and so is a singlet where that lowers it. Each species has the spin that is lowest in ωB97M-V, which is the main method. ωB97M(2) is a double hybrid. Its second-order term can fail badly for a partly filled d shell, above all in the first row.", "CCSD(T)": "On restricted Hartree–Fock orbitals, in x2c-TZVPPall, plus MP2's change on going to x2c-QZVPPall with added diffuse functions. Hf to Hg instead have cc-pwCVTZ-PP and cc-pwCVQZ-PP, with core potentials. The valence is correlated, with any shells just under it, and the rest is frozen. It isn't extrapolated to a complete basis.", "thermal_terms": "An ideal gas at 1 bar, of rigid rotors with PBE0-D3(BJ)'s unscaled harmonic vibrations. The entropy of modes under about 100 cm⁻¹ is damped by Grimme's formula. Only one conformer counts, so entropies and free energies of floppy molecules are rough. All the methods share these terms, and the spin–orbit shift.", "charges_and_bond_orders": "Intrinsic charges and spin populations come from the DFT code's own form of intrinsic atomic orbitals, and bond orders are Wiberg–Mayer indices in similar orbitals.", "spin_orbit_coupling": "Its shift is that of self-consistent two-component PBE0, in a triple-zeta basis with spin–orbit core potentials on heavy atoms. A light degenerate radical has its first-order lowering instead, and a free F, Cl or Br atom has its hydride's shift plus that lowering (an atom's from the DFT code's built-in PBE atom)."}, "check_against_measurements": "This reaction counts as unchecked, as the check had too few cases like it. On 30 measured transition metals' bond enthalpies (nearly all to F, Cl or methyl, and none of them to Zr or Hf), ωB97M-V is off by a mean of 18 kJ/mol (4.8%), and passes the marks that were set beforehand.", "check_of_the_search": "Of 139 random reactions that were searched again, with 2.5 times the effort and other random starts, 0 of 263 species and 2 of 32 saddles came out over 4 kJ/mol lower. The largest fall in a barrier was 41 kJ/mol (13%). The reaction enthalpies moved by a mean of 0.1 kJ/mol (0.04%). That leaves out 1 whose repeat hadn't ended.", "products_less_reactants": {"enthalpy_at_298_K_kJ_per_mol": {"ωB97M-V": 443.7, "PBE0-D3(BJ)": 444.3, "r²SCAN-D4": 458.0, "ωB97M(2)": 451.9, "CCSD(T)": 445.4}, "agreement": "The 5 values agree on its sign. They span 14 kJ/mol, or 3% of ωB97M-V's.", "its_parts_kJ_per_mol": {"ωB97M-V electronic energy": 454.0, "spin–orbit shift": -1.0, "PBE0-D3(BJ) zero-point energy": -14.6, "heating to 298 K": 5.2}, "PBE0-D3(BJ)_entropy_at_298_K_J_per_mol_K": 168, "ωB97M-V_Gibbs_energy_at_1_bar_kJ_per_mol": {"298 K": 394, "500 K": 360, "700 K": 327}, "D3(BJ)_dispersion's_part_of_PBE0's_value_kJ_per_mol": 4.4}, "the_broken_bond_in_PBE0-D3(BJ)": {"ligand": "OH", "distances_Å": {"Mo–O": 1.874}, "bond_order": 0.86, "relaxed_force_constant_N_per_m": 406, "ligand's_intrinsic_charge_e": -0.37, "ligand's_Bader_charge_e": -0.53, "electronic_energy_to_part_the_unrelaxed_fragments_kJ_per_mol": 469, "their_relaxation_afterwards_kJ_per_mol": {"the rest": -14, "the ligand": 0}}, "ceilings_on_the_rate": {"method": "A rough ceiling, as no path was searched: the equilibrium constant, times the rate at which the two products would rejoin if every collision of hard spheres 5 Å across did so, and at most kT/h. A barrier to rejoining, a change of spin or the need to line up makes the real rate lower, perhaps by powers of ten. It's the forward rate alone, in the high-pressure limit, so a small molecule at a reactor's pressure can be far slower, and a surface far faster. The rates aren't checked against measurements, and an error of 10 kJ/mol changes one 8-fold at 300 °C. The methods share their entropies, whose error can be tenfold too, and isn't in the spread.", "200 °C": {"log10_of_the_rate_per_s": {"ωB97M-V": -30.2, "PBE0-D3(BJ)": -30.3, "r²SCAN-D4": -31.8, "ωB97M(2)": -31.1, "CCSD(T)": -30.4}, "spread_across_methods_in_powers_of_ten": 1.6, "in_ωB97M-V": {"set_by": "the products' parting", "ΔH_kJ_per_mol": 443, "log10_of_the_prefactor_of_exp(−ΔH/RT)_per_s": 18.7}}, "300 °C": {"log10_of_the_rate_per_s": {"ωB97M-V": -21.7, "PBE0-D3(BJ)": -21.8, "r²SCAN-D4": -23.0, "ωB97M(2)": -22.5, "CCSD(T)": -21.9}, "spread_across_methods_in_powers_of_ten": 1.3, "in_ωB97M-V": {"set_by": "the products' parting", "ΔH_kJ_per_mol": 443, "log10_of_the_prefactor_of_exp(−ΔH/RT)_per_s": 18.6}}, "400 °C": {"log10_of_the_rate_per_s": {"ωB97M-V": -15.8, "PBE0-D3(BJ)": -15.8, "r²SCAN-D4": -16.9, "ωB97M(2)": -16.4, "CCSD(T)": -15.9}, "spread_across_methods_in_powers_of_ten": 1.1, "in_ωB97M-V": {"set_by": "the products' parting", "ΔH_kJ_per_mol": 442, "log10_of_the_prefactor_of_exp(−ΔH/RT)_per_s": 18.5}}}, "species": [{"species": "MoO2(OH)2", "name": "dihydroxodioxomolybdenum", "formula": "H2MoO4", "spin": "singlet", "starts_relaxed": {"by the learned potential": 32, "by DFT, until clearly higher": 3}, "in_PBE0-D3(BJ)": {"bonds_to_the_centre": [{"ligand": "O", "count": 2, "distances_Å": {"Mo–O": 1.673}, "bond_order": 1.81, "relaxed_force_constant_N_per_m": 852, "ligand's_intrinsic_charge_e": -0.55}, {"ligand": "OH", "count": 2, "distances_Å": {"Mo–O": 1.873}, "bond_order": 0.86, "relaxed_force_constant_N_per_m": 407, "ligand's_intrinsic_charge_e": -0.37}], "angles_degrees": {"O–Mo–O": [109, 110]}, "centre's_charge_e": {"intrinsic": 1.84, "Bader": 2.72}, "dipole_moment_D": 2.44, "highest_filled_level_eV": -9.25, "orbital_gap_eV": 7.0, "zero_point_energy_kJ_per_mol": 87.0, "entropy_at_298_K_J_per_mol_K": 337, "strongest_harmonic_infrared_bands_[cm⁻¹,km/mol]": [[636, 223], [652, 156], [1029, 268], [1058, 102], [3900, 406]], "atoms_Å": "Mo 0.000 0.000 0.000; O 0.394 -1.457 -0.722; O 0.447 1.257 -1.010; O -1.849 0.043 0.299; H -2.382 0.815 0.097; O 0.913 0.180 1.626; H 1.325 -0.566 2.068"}}, {"species": "MoO2(OH)", "name": "hydroxodioxomolybdenum", "formula": "HMoO3", "spin": "doublet", "⟨S²⟩_in_ωB97M-V": 0.754, "starts_relaxed": {"by the learned potential": 24, "by DFT, until clearly higher": 5}, "in_PBE0-D3(BJ)": {"bonds_to_the_centre": [{"ligand": "O", "count": 2, "distances_Å": {"Mo–O": 1.677}, "bond_order": 1.87, "relaxed_force_constant_N_per_m": 819, "ligand's_intrinsic_charge_e": -0.56}, {"ligand": "OH", "count": 1, "distances_Å": {"Mo–O": 1.875}, "bond_order": 0.87, "relaxed_force_constant_N_per_m": 392, "ligand's_intrinsic_charge_e": -0.39}], "angles_degrees": {"O–Mo–O": [112, 117, 120]}, "centre's_charge_e": {"intrinsic": 1.52, "Bader": 2.25}, "centre's_intrinsic_spin_population": 0.99, "dipole_moment_D": 3.28, "highest_filled_level_eV": -7.13, "orbital_gap_eV": 3.85, "zero_point_energy_kJ_per_mol": 49.9, "entropy_at_298_K_J_per_mol_K": 321, "strongest_harmonic_infrared_bands_[cm⁻¹,km/mol]": [[585, 140], [733, 90], [1001, 281], [1046, 94], [3915, 214]], "atoms_Å": "Mo 0.000 0.000 0.000; O -1.028 1.257 -0.421; O 0.300 -0.051 1.650; O 1.382 -0.392 -1.205; H 2.294 -0.626 -1.025"}}, {"species": "OH", "name": "hydroxyl radical", "formula": "HO", "smiles": "[OH]", "spin": "doublet", "⟨S²⟩_in_ωB97M-V": 0.753}], "run_times": ["search over shapes, conformers and spins, with the learned potential OrbMol-v2, 3 runs (2 to 7 atoms): 14 to 44 s each on 4 vCPUs (AMD EPYC, Intel Xeon).", "PBE0-D3(BJ) relaxations and vibrations, in the DFT code, 3 runs (2 to 7 atoms): 5 to 318 s each on 4 vCPUs (AMD EPYC).", "single points in four functionals, with PBE0's charges and bond orders, in the DFT code, 3 runs (2 to 7 atoms): 8 to 95 s each on 4 vCPUs (AMD EPYC).", "PBE0 single points without and with spin–orbit coupling, in the DFT code, 3 runs (2 to 7 atoms): 4 to 35 s each on 4 vCPUs (AMD EPYC).", "CCSD(T) in a triple-zeta basis, and MP2 in a quadruple-zeta one, in the DFT code, 2 runs (5 to 7 atoms): 32 to 69 s each on 8 vCPUs (AMD EPYC).", "CCSD(T) in a triple-zeta basis, and MP2 in a quadruple-zeta one, in the DFT code (2 atoms): 3 s on 4 vCPUs (AMD EPYC).", "PBE0-D3(BJ) single points of the two unrelaxed fragments, in the DFT code (5 atoms): 6 s on 4 vCPUs (AMD EPYC)."]}